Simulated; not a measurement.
{"formula": "Rb2Sr2(CO3)3", "space_group": "I2_13", "property": "dielectric response", "method": {"name": "r²SCAN perturbation theory, at 0 K", "program": "dft", "known_error": "In our tests against measurements, in r²SCAN, electronic permittivities of main-group and closed-shell compounds were typically 4% too high (65 crystals), and static ones under 20 were 4% off (85, mostly measured at room temperature)."}, "notes": ["The indices and the reflectance, at normal incidence, hold well below the gap and above the vibrations, and the polarisability is by Clausius and Mossotti's relation.", "Tensors have x along a and y in the plane of a and b, and a Born tensor is that of the atom at its site's listed position, with a row for each direction of the field. An element's sites are numbered in the structure's order.", "The listed frequencies are harmonic, at Γ and transverse, with each degenerate set given once. Stability away from Γ wasn't calculated.", "The static permittivity is for a cell that keeps its shape, so it leaves out any part from a piezoelectric strain.", "The remaining notes are on the crystal's structure and ground state.", "The gap in r²SCAN is typically 20 to 30% too narrow, by our tests."], "structure": {"cell": {"a": 9.836}, "sites": [["Rb", "8a", 0.3106, 0.3106, 0.3106], ["Sr", "8a", 0.0404, 0.0404, 0.0404], ["C", "12b", 0.3413, 0, 0.25], ["O", "12b", 0.4732, 0, 0.25], ["O", "24c", 0.0193, 0.362, 0.2772]], "relaxed_in": "r²SCAN", "starting_structure": "a calculated one from the Materials Project"}, "values": {"static_permittivity": 7.69, "electronic_permittivity": 2.52, "ionic_permittivity": 5.17, "refractive_index": 1.59, "principal_refractive_indices": [1.588, 1.588, 1.588], "birefringence": 0.0, "reflectance_below_the_gap": 0.052, "electronic_polarisability_Å3_per_formula_unit": 19.1, "static_permittivity_tensor": [[7.69, 0, 0], [0, 7.69, 0], [0, 0, 7.69]], "electronic_permittivity_tensor": [[2.52, 0, 0], [0, 2.52, 0], [0, 0, 2.52]], "born_charges_e": [{"site": "Rb", "mean": 1.26, "tensor": [[1.26, 0.06, 0.03], [0.03, 1.26, 0.06], [0.06, 0.03, 1.26]]}, {"site": "Sr", "mean": 2.48, "tensor": [[2.48, -0.07, -0.07], [-0.07, 2.48, -0.07], [-0.07, -0.07, 2.48]]}, {"site": "C", "mean": 2.04, "tensor": [[2.8, 0, 0], [0, 0.26, 0.33], [0, 0.5, 3.06]]}, {"site": "O1", "mean": -1.5, "tensor": [[-2.35, 0, 0], [0, -0.81, 0.01], [0, -0.04, -1.34]]}, {"site": "O2", "mean": -1.52, "tensor": [[-0.85, -0.04, 0.07], [-0.14, -2.16, 0.53], [0.06, 0.55, -1.55]]}], "infrared_active_frequencies_cm-1": [47, 77, 81, 93, 111, 122, 142, 142, 158, 171, 176, 181, 207, 227, 247, 700, 703, 707, 873, 875, 1078, 1416, 1456, 1503], "permittivity_that_each_adds": [0.57, 0.0, 0.04, 0.36, 1.03, 0.33, 0.68, 0.11, 0.05, 0.0, 0.02, 0.49, 0.98, 0.22, 0.0, 0.01, 0.0, 0.0, 0.01, 0.01, 0.0, 0.17, 0.09, 0.0], "other_optical_frequencies_cm-1": [77, 88, 99, 139, 169, 176, 206, 218, 701, 702, 1083, 1083, 1420, 1447], "highest_polar_longitudinal_frequency_cm-1": 1513}, "ground_state": {"method": "r²SCAN", "program": "dft", "energy_above_hull_meV_per_atom": 1, "magnetic_order": "none"}, "notes_on_the_results": {"notes": ["Of the 5.17 that the ions add to the mean permittivity, 1.03 comes from the vibration at 111 cm⁻¹ (kinetic energy 63% O, 15% Sr and 15% Rb), 0.98 from that at 207 cm⁻¹ (63% O, 23% Sr and 15% C) and 0.68 from that at 142 cm⁻¹ (69% O, 12% Sr and 12% C). The lowest vibration that adds 0.1 or more is at 47 cm⁻¹ (70% Rb and 26% O), and adds 0.57. The polar vibrations' mean frequency, weighted by what each adds and taken over inverse squares, is 102 cm⁻¹.", "The lowest optical vibration's kinetic energy is 70% Rb and 26% O, and the highest one's 72% C and 28% O."]}, "run_times": {"this_property": ["r²SCAN DFPT Γ-point phonons, permittivity and Born charges with their ground state (32 atoms, 3×3×3 k-mesh, further k-points of its own for the field's response): 82 s on 16 vCPUs (AMD EPYC)."]}}